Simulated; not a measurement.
{"formula": "Ag3BiSe4", "space_group": "C2/m", "property": "surface energy and work function", "of": {"face": "(1 1 0)", "termination": "half a plane of Ag, with 2 Se at 1.57 Å beneath it as cut"}, "method": {"name": "r²SCAN on a slab", "program": "dft", "known_error": "In our r²SCAN tests, work functions were 0.2 eV too low on average and up to 0.7 (37 faces of 16 crystals), and five elements' mean surface energies within 21% of measurement; compounds' are untested."}, "notes": ["The surface stress is rough: in our test on one face of a metal, it went from 0.8 to 1.9 N/m with the mesh and the thickness.", "The cut leaves half of one plane on each side, and a face that ends in a whole plane can have very different values.", "The slab is bare and stoichiometric. A learned potential (PET-OMat) chose its cut and starting positions, from which r²SCAN relaxed it, with its middle held. A reconstruction may have been missed, and no other thickness was tried.", "The values leave out spin–orbit coupling."], "caution": "Some of these results are doubtful; see the notes after them.", "structure": {"cell": {"a": 11.032, "b": 8.069, "c": 4.183, "beta": 90.65}, "sites": [["Ag", "2a", 0, 0, 0], ["Ag", "4f", 0.25, 0.25, 0.5], ["Bi", "2b", 0, 0.5, 0], ["Se", "4h", 0, 0.2435, 0.5], ["Se", "4i", 0.24, 0, 0.8864]], "relaxed_in": "r²SCAN", "starting_structure": "a calculated one from the Alexandria database", "slab": {"atoms": 32, "thickness_A": 13.0, "surface_cell": {"a": 7.98, "b": 8.05, "gamma": 117.1}}}, "values": {"surface_energy_J_per_m2": 0.38, "work_function_eV": 5.33, "tensile_surface_stress_averaged_over_directions_N_per_m": -0.2, "outer_atoms_move_out_from_slab_middle_A": {"Ag": {"least": -1.3, "greatest": -1.02}}}, "ground_state": {"method": "r²SCAN", "program": "dft", "energy_above_hull_meV_per_atom": 28, "magnetic_order": "none"}, "notes_on_the_results": {"notes": ["Relaxing forms new Ag–Ag bonds of 2.79 Å.", "It moves Ag atoms by up to 1.4 Å, so the values are of a face that has rearranged, and may no longer end as it was cut.", "The atoms of so soft a crystal can stay where the learned potential left them, with forces under the limit, so the outer atoms' moves are unsure.", "The cut breaks 17.5 Ag–Se (2.59 to 2.87 Å) bonds per nm², besides 3.5 Ag–Se (3.27 Å) contacts, for the two new faces together."]}, "run_times": {"this_property": ["The learned potential PET-OMat, first guess at the structure, which DFT may not use (8 atoms): 9 s on 4 vCPUs (AMD EPYC).", "The learned potential PET-OMat, screening and relaxations of candidate slabs, 4 runs (at most 112 atoms): from 1.7 min (1 face) to 9.1 min (13 faces) on 16 vCPUs (AMD EPYC), summing to 15 min.", "r²SCAN relaxation in a fixed cell, 3 runs (cell with vacuum): from 65 s (32 atoms, 25 k-points, 5 steps) to 2.0 min (48 atoms, 20 k-points, 7 steps) on 16 vCPUs (AMD EPYC), summing to 4.3 min.", "r²SCAN single point, 6 runs: from 35 s (8 atoms, 1,092 k-points) to 70 s (48 atoms, 35 k-points, cell with vacuum) on 16 vCPUs (AMD EPYC), summing to 5.1 min.", "Together these used 6.6 vCPU-hours.", "These runs were for 3 cuts of its faces together."]}}